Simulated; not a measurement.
{"formula": "RbSH", "space_group": "P2_1/m", "property": "relaxed structure and formation energy", "method": {"name": "r²SCAN+rVV10", "program": "dft", "known_error": "On compounds with a large volume per atom in our tests, it missed measured formation enthalpies by 0.06 eV per atom and volumes by 1.7% on average. Its competing phases and elements may have used one too. Put on one zero, their energies agreed within 0.13 meV per atom in nine of ten, but about one magnetic run in fifty ended in another state."}, "notes": ["A learned potential took the relaxation's first steps, and DFT finished it. No distortion of lower symmetry was looked for, except any that an order of spins or orbitals brings, so the crystal may be unstable against one.", "The hull is built from a list of measured and predicted phases of these elements, in the same method. Most of those were relaxed by a learned potential and then loosely by DFT, which in a few left the potential's cell as it was.", "The formation energy leaves out zero-point energy, which matters with so much hydrogen.", "The formation energy is relative to bcc Rb, H₂ molecules and orthorhombic S₈.", "A real form can lie above another if it is made at high pressure or temperature. DFT can also misrank two forms, as r²SCAN puts rutile above anatase, and hcp Co above bcc.", "The gap in r²SCAN+rVV10 is typically 20 to 30% too narrow, by our tests."], "structure": {"cell": {"a": 4.498, "b": 5.12, "c": 6.825, "beta": 102.24}, "sites": [["Rb", "2e", 0.2329, 0.25, 0.2619], ["H", "2e", 0.5278, 0.25, 0.8985], ["S", "2e", 0.2644, 0.25, 0.761]], "relaxed_in": "r²SCAN+rVV10", "before_relaxation": {"source": "a calculated one from the Materials Project", "space_group": "P2_1/m", "cell": {"a": 4.585, "b": 5.145, "c": 6.9, "beta": 101.59}, "sites": [["Rb", "2e", 0.2309, 0.25, 0.2616], ["H", "2e", 0.5211, 0.25, 0.8945], ["S", "2e", 0.2651, 0.25, 0.7599]]}}, "values": {"formation_energy_eV_per_atom": -0.915, "energy_above_hull_meV_per_atom": 13, "cohesive_energy_eV_per_atom": 3.0, "band_gap_eV": 3.65, "gap_is_direct": true, "least_direct_gap_eV": 3.65, "density_g_per_cm3": 2.56, "volume_Å3_per_atom": 25.6, "magnetic_order": "none", "dimensions_of_bonding": 3, "is_polar": false, "nearest_neighbours_Å": {"H–S": 1.35, "Rb–S": 3.38}, "neighbours": {"Rb": "6 S (3 at 3.38, 2 at 3.44 and 1 at 3.45 Å) [RbS₆ octahedron, angles 78 to 99°]", "H": "1 S at 1.35 Å", "S": "1 H at 1.35 Å and 6 Rb (3 at 3.38, 2 at 3.44 and 1 at 3.45 Å)"}, "lowest_mixture_of_other_formulas": [{"formula": "Rb(H2S)(SH)", "space_group": "P-1", "share_of_atoms": 0.667, "formation_energy_eV_per_atom": -0.54, "structure_is_from": "Alexandria"}, {"formula": "Rb2S", "space_group": "Fm-3m", "share_of_atoms": 0.333, "formation_energy_eV_per_atom": -1.227, "structure_is_from": "the Materials Project"}], "energy_above_that_mixture_meV_per_atom": -146}, "measured": ["Measured on RbHS (R-3m): formation enthalpy -268.2 kJ/mol (298 K)."], "notes_on_the_results": {"notes": ["The crystal lies 13 meV per atom above another structure of this formula, one built by analogy with a form of CsHS, in space group I4/m. That structure has a formation energy of −0.928 eV per atom and 22.1 Å³ per atom, and is listed with 12 atoms in its primitive cell. On its own mesh of k-points, that structure's gap is 4.0 eV in r²SCAN+rVV10.", "The relaxed crystal is itself among the listed phases, one from the Materials Project, and the Materials Project or the COD lists a sample in its space group.", "No moments survive from a start with parallel spins.", "The band gap is direct, at Γ."]}, "run_times": {"relaxation_and_ground_state": ["r²SCAN+rVV10 single point, 2 runs (6 atoms): 4 s (60 k-points, spin-polarised) and 6 s (270 k-points) on 4 vCPUs (AMD EPYC).", "r²SCAN+rVV10 relaxation (6 atoms, 60 k-points, 8 steps): 7 s on 4 vCPUs (Intel Xeon 6975P-C).", "r²SCAN+rVV10 single point with band energies, 2 runs (6 atoms, 60 k-points): 3 s (bands at 5 k-points) and 18 s (bands at 134 k-points) on 4 vCPUs.", "Together these used 2.5 vCPU-minutes."]}}